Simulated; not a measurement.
{"material": "amorphous SiO₂/largely crystalline HfO₂ with an oxide layer of 75% Ca and 25% Li", "family": "dipole layers between amorphous silica and largely crystalline hafnia", "design": {"dopant": "Ca", "codopant": "Li", "share": 25}, "added_cations_1e14_per_cm2": {"Ca": 5.44, "Li": 1.81}, "method": "Learned potentials made this structure. NEP89 quenched the two films, and PET-MAD relaxed them, and then, with every mass set to 25 u, melted the middle of the stack at 5000 K, held it at 3200 K for 4.5 ps, cooled it to 1400 K in 9 ps and then to 100 K, and relaxed it. r²SCAN at 500 eV (PAW, Γ point, dipole correction) then relaxed it for up to 12 steps, towards 0.12 eV/Å. Atoms tagged 0 stayed where the potentials put them, and those tagged 2 moved as one body. The undoped stacks' and crystalline oxides' values were calculated beforehand in the DFT code, with the same PAW files. A threshold shift is the vacuum step of a blank, which is the same stack with a layer of HfO₂, less this stack's.", "check_against_measurements": "This method missed its check: for six elements, differences between mean shifts were 0.32 V off, where 0.25 was allowed and predicting no change gives 0.44. That supports a large change's direction, and not its size. The other quantities are unchecked. No measured shift was compared for Ca. No measured shift was compared for Li.", "limits": "There is no silicon channel, gate metal or fixed charge, and the layer was put at the interface by hand. The potentials have no explicit long-range electrostatics. PET-MAD's energies favour large dipoles more than r²SCAN's do, so it probably exaggerates differences between layers. The slab's free faces can set its gap. The melt's height is fixed by an assumed volume for each oxide, which the added thickness mostly repeats.", "note": "This is one small glass. Its step scatters from glass to glass by 0.6 to 1.2 V, depending on the layer, so only the mean of many is a prediction. A state's shares are as the DFT code divides it among the atoms, and another division would give other shares.", "zero_of_the_shifts": "The blank only adds HfO₂ to HfO₂, which should shift nothing, yet its vacuum step lies 0.26 ± 0.05 V from that of the stack with no layer, for an unknown cause. So the zero of these shifts is unsure by about that much, and those from the blank were mostly more negative than the measured ones.", "threshold_shift_of_all_cells_V": {"mean": -0.834, "standard_error": 0.082, "cells": 124, "mean_from_the_stack_with_no_layer": -0.563}, "r2SCAN": {"vacuum_step_hafnia_less_silica_eV": -1.683, "slab_gap_eV": 3.836, "highest_filled_state_shares": {"O": 0.96, "Si": 0.02, "Hf": 0.0, "Ca": 0.02, "Li": 0.0}, "lowest_empty_state_shares": {"O": 0.39, "Si": 0.0, "Hf": 0.61, "Ca": 0.0, "Li": 0.0}, "threshold_shift_V": 0.733, "largest_force_left_eV_per_angstrom": 0.106, "dopants": {"Ca": {"effective_coordination_number": 4.41, "oxygen_bond_angstrom": 2.321, "share_of_its_oxygens_on_Si": 0.74, "share_of_its_oxygens_on_Hf": 0.43}, "Li": {"effective_coordination_number": 2.42, "oxygen_bond_angstrom": 1.89, "share_of_its_oxygens_on_Si": 1.0, "share_of_its_oxygens_on_Hf": 0.0}}, "Si_O_Si_bridges": 39, "oxygens_on_one_Si": 17, "O_O_bonds": 0}, "structure_from_the_learned_potentials": {"cell_angstrom": [10.5, 10.5, 28.0], "elements": "O O O O Si O O Si O O O Si O O Si O O Si O O O O O O O O O O Si O Si O Si O O Si O Si O O O O Si O Si O O Si O O Si Si Si O O Si O O O O O Si Si O Si Si O Si Si Si O O O O O O O O O O Hf Hf Hf Hf Hf O Hf O O Hf Hf O O O O O O O O Hf O O O Hf Hf O Hf O O Hf Hf O Hf O O Hf O O O O O O Hf O O Hf Hf Hf O O Hf Hf Hf O Hf O O O O O O O O O Ca O Li Ca O Ca Ca O Li O O Ca O O Ca", "tags": "010000101011000010001100101101100111011101101010101010001111111000110110212121212221211122121222221122121221111222212111122112112111222211111221111111111111111", "positions_angstrom": [[1.927, 1.31, 7.51], [6.957, 6.724, 14.619], [3.949, 4.829, 5.739], [0.362, 1.265, 5.389], [1.901, 1.433, 5.877], [4.692, 8.739, 5.255], [4.754, 4.147, 12.576], [2.369, 4.428, 5.869], [9.455, 10.16, 15.61], [0.579, 6.617, 7.313], [1.9, 8.881, 12.86], [6.259, 7.109, 10.117], [9.398, 4.539, 7.09], [5.057, 4.369, 7.94], [8.849, 8.543, 5.934], [2.846, 0.21, 5.363], [3.668, 10.172, 14.448], [0.757, 1.27, 8.626], [10.086, 7.746, 5.213], [2.122, 8.178, 5.734], [7.194, 8.206, 10.8], [2.116, 6.304, 10.491], [7.41, 8.107, 5.302], [7.438, 3.297, 8.315], [7.302, 4.724, 12.92], [5.612, 6.641, 6.548], [4.98, 7.894, 9.433], [3.916, 7.598, 13.864], [5.364, 5.053, 6.509], [7.602, 3.061, 17.221], [6.065, 4.787, 11.896], [6.166, 9.104, 7.373], [8.04, 3.655, 6.838], [4.927, 1.738, 13.733], [0.129, 5.026, 9.415], [9.896, 8.816, 8.873], [9.86, 1.13, 7.822], [2.806, 8.721, 14.171], [2.619, 2.77, 12.724], [0.934, 2.073, 9.933], [2.357, 2.89, 5.315], [8.888, 9.49, 12.444], [7.391, 5.187, 14.557], [6.804, 4.389, 6.028], [10.482, 0.949, 15.534], [1.598, 4.3, 7.324], [4.689, 1.882, 11.164], [5.981, 8.136, 6.065], [0.674, 9.837, 8.724], [1.528, 5.65, 5.114], [4.186, 2.634, 12.531], [9.491, 1.085, 6.235], [6.389, 4.364, 8.98], [8.904, 10.156, 5.783], [3.611, 9.394, 7.561], [0.962, 7.053, 5.795], [6.28, 3.929, 10.524], [10.234, 7.554, 9.925], [8.843, 9.752, 9.687], [8.929, 4.819, 15.068], [6.858, 5.962, 9.117], [8.079, 9.593, 11.081], [5.462, 0.469, 10.946], [8.875, 8.168, 7.509], [4.966, 9.235, 8.452], [0.256, 5.11, 7.828], [4.936, 10.007, 12.189], [0.501, 6.234, 10.563], [3.306, 9.262, 5.961], [5.061, 0.053, 13.748], [5.018, 10.461, 9.487], [8.444, 2.309, 6.015], [2.455, 6.574, 22.824], [9.466, 0.272, 19.153], [2.451, 1.325, 22.827], [4.182, 0.297, 17.228], [5.953, 9.014, 22.882], [9.665, 2.356, 15.686], [4.2, 1.364, 20.872], [2.489, 7.956, 18.888], [9.454, 5.203, 21.352], [4.204, 2.618, 22.457], [0.704, 7.866, 22.454], [9.292, 4.355, 17.18], [7.702, 7.867, 22.454], [7.509, 0.421, 17.288], [0.634, 6.862, 18.762], [5.894, 2.766, 18.959], [7.702, 1.367, 20.872], [0.704, 2.616, 22.455], [0.745, 1.569, 18.811], [2.454, 9.015, 22.886], [5.893, 0.251, 19.248], [0.705, 4.088, 21.066], [0.699, 1.366, 20.87], [2.454, 3.766, 22.884], [9.452, 6.571, 22.824], [7.701, 6.617, 20.87], [6.386, 10.25, 14.579], [2.514, 9.335, 17.392], [5.952, 6.574, 22.824], [9.454, 3.762, 22.878], [2.49, 5.492, 19.177], [2.456, 10.453, 21.358], [9.268, 9.45, 17.6], [5.953, 1.325, 22.827], [5.953, 5.203, 21.353], [6.322, 4.191, 15.319], [9.393, 5.447, 19.161], [7.658, 6.857, 18.784], [4.156, 1.666, 18.702], [7.703, 9.34, 21.066], [5.953, 10.454, 21.357], [9.454, 9.011, 22.878], [5.954, 3.765, 22.881], [7.693, 1.744, 18.769], [4.201, 6.615, 20.867], [0.882, 1.014, 14.233], [7.618, 8.363, 17.139], [0.96, 0.722, 16.917], [5.902, 5.467, 19.171], [4.203, 4.088, 21.067], [4.203, 7.865, 22.454], [4.226, 3.018, 17.062], [1.869, 3.753, 15.592], [7.704, 2.618, 22.455], [5.904, 9.504, 17.648], [5.902, 4.244, 17.407], [4.203, 9.338, 21.068], [2.068, 8.648, 15.592], [2.557, 4.383, 17.302], [4.217, 6.863, 18.741], [9.455, 10.453, 21.355], [0.707, 9.339, 21.068], [2.454, 5.203, 21.354], [7.703, 4.09, 21.065], [2.408, 0.24, 19.177], [5.954, 8.042, 19.072], [2.297, 2.81, 18.637], [7.65, 5.563, 17.265], [0.63, 5.421, 17.276], [9.454, 1.321, 22.827], [0.702, 6.614, 20.87], [9.314, 7.968, 19.07], [7.406, 1.817, 15.328], [4.229, 5.598, 17.106], [5.044, 6.853, 15.09], [1.828, 3.85, 10.761], [5.603, 6.286, 11.387], [0.327, 3.962, 13.94], [2.86, 1.816, 15.098], [0.552, 8.558, 17.538], [0.433, 10.038, 12.872], [4.335, 8.28, 17.159], [9.662, 2.786, 18.561], [8.04, 8.67, 14.362], [7.057, 0.411, 11.127], [0.208, 5.375, 11.924], [3.412, 7.669, 11.618]]}, "structure_after_r2SCAN": {"cell_angstrom": [10.5, 10.5, 28.0], "elements": "O O O O Si O O Si O O O Si O O Si O O Si O O O O O O O O O O Si O Si O Si O O Si O Si O O O O Si O Si O O Si O O Si Si Si O O Si O O O O O Si Si O Si Si O Si Si Si O O O O O O O O O O Hf Hf Hf Hf Hf O Hf O O Hf Hf O O O O O O O O Hf O O O Hf Hf O Hf O O Hf Hf O Hf O O Hf O O O O O O Hf O O Hf Hf Hf O O Hf Hf Hf O Hf O O O O O O O O O Ca O Li Ca O Ca Ca O Li O O Ca O O Ca", "tags": "010000101011000010001100101101100111011101101010101010001111111000110110212121212221211122121222221122121221111222212111122112112111222211111221111111111111111", "positions_angstrom": [[1.927, 1.31, 7.51], [5.988, 6.919, 14.267], [3.949, 4.829, 5.739], [0.362, 1.265, 5.389], [1.901, 1.433, 5.877], [4.692, 8.739, 5.255], [4.256, 4.119, 12.308], [2.369, 4.428, 5.869], [8.354, 10.476, 15.337], [0.579, 6.617, 7.313], [1.224, 9.086, 12.436], [6.052, 7.055, 10.084], [9.398, 4.539, 7.09], [5.057, 4.369, 7.94], [8.849, 8.543, 5.934], [2.846, 0.21, 5.363], [2.775, 10.486, 14.054], [0.757, 1.27, 8.626], [10.086, 7.746, 5.213], [2.122, 8.178, 5.734], [6.928, 8.178, 10.797], [1.77, 6.261, 10.748], [7.41, 8.107, 5.302], [7.438, 3.297, 8.315], [6.735, 4.702, 12.931], [5.612, 6.641, 6.548], [4.841, 7.846, 9.322], [3.103, 7.908, 13.73], [5.364, 5.053, 6.509], [6.518, 3.36, 16.988], [5.634, 4.739, 11.756], [6.166, 9.104, 7.373], [8.04, 3.655, 6.838], [4.608, 1.727, 13.669], [0.017, 5.04, 9.399], [9.759, 8.86, 8.895], [9.86, 1.13, 7.822], [1.938, 9.008, 13.856], [2.287, 2.594, 12.67], [0.912, 2.122, 9.902], [2.357, 2.89, 5.315], [8.52, 9.395, 12.485], [6.454, 5.412, 14.443], [6.804, 4.389, 6.028], [9.455, 1.199, 15.231], [1.598, 4.3, 7.324], [4.441, 1.811, 11.127], [5.981, 8.136, 6.065], [0.569, 9.853, 8.831], [1.528, 5.65, 5.114], [3.839, 2.563, 12.44], [9.491, 1.085, 6.235], [6.358, 4.331, 8.973], [8.904, 10.156, 5.783], [3.611, 9.394, 7.561], [0.962, 7.053, 5.795], [6.097, 3.849, 10.484], [10.013, 7.573, 9.906], [8.636, 9.748, 9.7], [7.958, 5.215, 15.077], [6.802, 5.926, 9.174], [7.832, 9.54, 11.071], [5.256, 0.428, 10.996], [8.875, 8.168, 7.509], [4.966, 9.235, 8.452], [0.256, 5.11, 7.828], [4.644, 9.97, 12.218], [0.162, 6.246, 10.591], [3.306, 9.262, 5.961], [4.333, 0.054, 13.74], [4.958, 10.422, 9.509], [8.444, 2.309, 6.015], [1.292, 6.895, 22.539], [8.356, 0.562, 18.902], [1.287, 1.646, 22.542], [3.005, 0.622, 16.859], [4.789, 9.335, 22.597], [8.648, 2.61, 15.351], [3.036, 1.685, 20.587], [1.327, 8.279, 18.594], [8.29, 5.524, 21.067], [3.04, 2.938, 22.172], [-0.459, 8.187, 22.169], [8.17, 4.696, 17.096], [6.538, 8.188, 22.169], [6.461, 0.708, 17.072], [-0.466, 7.165, 18.474], [4.764, 3.068, 18.703], [6.539, 1.688, 20.587], [-0.46, 2.937, 22.17], [-0.374, 1.86, 18.538], [1.29, 9.336, 22.601], [4.705, 0.541, 18.894], [-0.459, 4.409, 20.781], [-0.464, 1.686, 20.585], [1.29, 4.086, 22.599], [8.288, 6.892, 22.539], [6.537, 6.937, 20.584], [5.31, 10.082, 14.91], [1.36, 9.637, 17.063], [4.788, 6.894, 22.539], [8.29, 4.083, 22.592], [1.36, 5.811, 18.891], [1.292, 10.774, 21.072], [8.181, 9.749, 17.346], [4.789, 1.645, 22.542], [4.789, 5.524, 21.068], [5.271, 4.506, 15.113], [8.256, 5.77, 18.906], [6.509, 7.224, 18.516], [3.033, 1.934, 18.401], [6.539, 9.66, 20.781], [4.79, 10.774, 21.072], [8.29, 9.332, 22.593], [4.79, 4.086, 22.596], [6.56, 2.039, 18.521], [3.037, 6.935, 20.582], [-0.058, 1.221, 13.994], [6.569, 8.637, 16.863], [-0.164, 0.948, 16.672], [4.733, 5.793, 18.917], [3.039, 4.408, 20.782], [3.039, 8.186, 22.169], [3.124, 3.307, 16.796], [0.84, 4.017, 15.278], [6.54, 2.938, 22.17], [4.784, 9.806, 17.206], [4.782, 4.537, 17.182], [3.04, 9.658, 20.783], [1.038, 9.058, 15.187], [1.452, 4.669, 16.991], [3.074, 7.186, 18.448], [8.291, 10.774, 21.07], [-0.457, 9.66, 20.783], [1.29, 5.523, 21.069], [6.539, 4.41, 20.78], [1.28, 0.539, 18.896], [4.817, 8.372, 18.704], [1.152, 3.106, 18.324], [6.482, 5.875, 17.065], [-0.467, 5.68, 17.035], [8.29, 1.642, 22.542], [-0.462, 6.935, 20.585], [8.22, 8.287, 18.816], [6.48, 2.012, 15.168], [3.122, 5.9, 16.819], [4.116, 6.929, 14.838], [1.453, 3.888, 10.992], [5.251, 6.239, 11.253], [-0.862, 4.32, 13.824], [1.914, 2.056, 14.851], [-0.584, 8.757, 17.13], [-0.244, 10.214, 12.699], [3.161, 8.596, 16.876], [8.536, 3.071, 18.365], [7.199, 8.761, 14.231], [6.84, 0.381, 11.205], [-0.409, 5.43, 11.868], [2.941, 7.916, 11.448]]}, "run_times": ["melt and quench of 2 cells with the learned potential PET-MAD, 64 runs (159 atoms): 1,928 to 5,851 s each on 4 vCPUs (AMD EPYC, Intel Xeon).", "r²SCAN relaxation, 124 runs (159 atoms): 124 to 1,254 s each on 16 vCPUs (AMD EPYC, Intel Xeon).", "HSE06 single point, 4 runs (159 atoms): 362 to 1,818 s each on 16 vCPUs (AMD EPYC, Intel Xeon)."]}